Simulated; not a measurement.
{"formula": "TiTaAlC", "space_group": "P-3m1", "property": "orbital make-up of the electronic states", "method": {"name": "r²SCAN, with Löwdin's projections of the states", "program": "our DFT code", "known_error": "In our tests on 61 crystals, our DFT code and VASP agreed within 0.05 eV on a centre and 1 point on a share nine times in ten, but another choice of orbitals often changes a share by 10 to 60% of itself, and typically moves a centre by 0.1 eV, or by 0.3 for an early metal's d and 0.7 for a metal's p."}, "notes": ["Our DFT code projects the states on free atoms' orbitals, made orthogonal by Löwdin's method, and our own script averages over energy, so counts and shares are approximate.", "A shell's centre is the mean energy of the middle 80% of its filled states, over all its element's atoms, and its marks are the means around their 10% and 90% points. Its count includes its share of the bonds, so a formally empty shell has one too.", "Energies are from the Fermi level, and states are counted down to −17 eV. A shell may have gaps between its marks, so its centre is a mean and needn't be a level. Weight in a distant band can pull a mark far out, and the centre too.", "Densities of states are of both spins, and are converged to about 5%, except beside narrow peaks and in dips. Those at the Fermi level are averaged over about 0.1 eV, so beside a steep edge they take in its tail.", "The rest of the states lies in shells that aren't named, such as most elements' outer s, or in no orbital, as between the atoms. Most metals' empty p shells aren't projected on, so their neighbours' counts and shares take in part of that weight.", "These states are calculated without spin–orbit coupling, which would split Ta 5d."], "structure": {"cell": {"a": 3.065, "c": 13.834}, "sites": [["Ti", "2d", "1/3", "2/3", 0.0828], ["Ta", "2d", "1/3", "2/3", 0.4088], ["Al", "2d", "1/3", "2/3", 0.7538], ["C", "1a", 0, 0, 0], ["C", "1b", 0, 0, 0.5]], "relaxed_in": "r²SCAN", "starting_structure": "a calculated one from the Materials Project"}, "values": {"filled_shells": {"Ti 3d": {"electrons_per_atom": 2.8, "centre_eV": -2.26, "lower_mark_eV": -6.2, "upper_mark_eV": -0.5}, "Ta 5d": {"electrons_per_atom": 3.9, "centre_eV": -3.5, "lower_mark_eV": null, "upper_mark_eV": -0.8}, "Al 3p": {"electrons_per_atom": 2.3, "centre_eV": -3.0, "lower_mark_eV": -6.8, "upper_mark_eV": -1.1}, "C 2p": {"electrons_per_atom": 3.3, "centre_eV": -4.24, "lower_mark_eV": -6.5, "upper_mark_eV": -2.4}}, "states_at_the_fermi_level_per_eV_per_atom": 0.24, "mean_states_per_eV_per_atom_in_ranges_from_the_fermi_level": {"−1.5 to 0 eV": 0.48, "−0.3 to 0 eV": 0.25, "0 to 0.3 eV": 0.3, "0 to 1.5 eV": 0.45}, "shares_at_the_fermi_level_percent": {"Ta 5d": 46, "Ti 3d": 38, "Al 3p": 8, "C 2p": 4, "the rest": 4}, "states_at_the_fermi_level_per_eV_per_atom_of_its_element": {"Ti 3d": 0.37, "Ta 5d": 0.44, "Al 3p": 0.079, "C 2p": 0.036}}, "ground_state": {"method": "r²SCAN", "program": "our DFT code", "energy_above_hull_meV_per_atom": 30, "magnetic_order": "none"}, "notes_on_the_results": {"notes": ["Part of Ta 5d lies far down, among the s bands, which pull its lower mark down to −8.3 eV, so that isn't given as a value.", "Within 1.5 eV of the Fermi level the density of states, per eV and atom and averaged over about 0.1 eV, is highest (0.85) at −1.40 eV. It stays above half of that from −1.63 to −0.63 eV, which reaches beyond those 1.5 eV. Within 1.5 eV of the Fermi level it is lowest (0.23) at −0.05 eV.", "The remaining notes are on the crystal's structure and ground state.", "The crystal lies 30 meV per atom above another structure of this formula, one from OQMD in space group P6_3mc."]}, "run_times": {"this_property": ["Our DFT code, r²SCAN single point with density of states (8 atoms, 507 k-points, 3,125-point k-mesh for the density of states): 17 s on 16 vCPUs (Intel Xeon)."]}}